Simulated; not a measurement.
{"formula": "Pd2GaAl4", "space_group": "R-3m", "property": "plasma frequency and Fermi velocity", "method": {"name": "r²SCAN", "program": "The DFT code and BoltzTraP2 26.3.1", "known_error": "In our tests on 28 metals, its plasma frequencies missed the measured ones by 13% in the median and were mostly too high, most of all in the magnets Fe and FeSn, at 1.7 and 2.6 times the measured."}, "notes": ["BoltzTraP2 interpolated the bands from 564 irreducible k-points. The sums over the Fermi surface are at 300 K, without spin–orbit coupling. The plasma frequency is Drude's, unscreened. All electrons are taken to have one mean free path λ, which isn't calculated. Correlations that make electrons heavier are left out."], "values": {"plasma_frequency_eV": 6.97, "rms_fermi_velocity_1e5_m_per_s": 9.9, "resistivity_times_mean_free_path_1e-16_ohm_m2": 10.4, "lowest_plasma_frequency_eV": 5.36, "highest_plasma_frequency_eV": 7.65, "resistivity_times_mean_free_path_along_best_axis_1e-16_ohm_m2": 8.85, "resistivity_times_mean_free_path_along_worst_axis_1e-16_ohm_m2": 16.4}, "structure": {"cell": {"a": 4.062, "c": 25.793}, "sites": [["Pd", "6c", 0, 0, 0.0975], ["Ga", "3a", 0, 0, 0], ["Al", "6c", 0, 0, 0.1969], ["Al", "6c", 0, 0, 0.3935]], "relaxed_in": "r²SCAN", "starting_structure": "a calculated one from the Alexandria database"}, "ground_state": {"method": "r²SCAN", "program": "dft", "energy_above_hull_meV_per_atom": 114, "magnetic_order": "none"}, "notes_on_the_results": {"notes": ["The plasma frequency is 7.65 eV in the ab plane and 5.36 along c, with a root mean square of 6.97. On their own k-mesh, these sums have 0.33 states per eV and atom at the Fermi level.", "The resistivity times λ is 8.85 × 10⁻¹⁶ Ω m² in the ab plane and 16.4 along c, with a harmonic mean of 10.4."]}, "run_times": {"this_property": ["r²SCAN single point with band energies, 2 runs (7 atoms, 432 k-points): 8 s (bands at 80 k-points) and 12 s (bands at 213 k-points) on 4 vCPUs.", "r²SCAN single point with band energies, 3 runs (7 atoms, 432 k-points): from 6 s to 7 s (both of those: bands at 320 k-points) on 16 vCPUs (AMD EPYC), summing to 20 s.", "BoltzTraP2, band interpolation and Boltzmann transport, 3 runs (7 atoms, 6 bands): from 12 s (80 irreducible k-points) to 27 s (564 irreducible k-points) on 4 vCPUs (Intel Xeon), summing to 58 s.", "Together these used 11 vCPU-minutes."]}}